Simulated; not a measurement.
{"material": "amorphous Si₀.₉Y₀.₁O₁.₉₅ on monolayer WS₂", "family": "amorphous insulators on monolayer channels", "design": {"channel": "WS2", "host": "Si", "guest": "Y", "share": 0.1, "nitrogen": 0}, "what": "one periodic stack of amorphous Si₀.₉Y₀.₁O₁.₉₅ and monolayer WS₂, with two interfaces", "formula": "W12Y4H8O86S24Si38", "method": "A stack is periodic, with one perfect trigonal prismatic sheet of 12 formula units between the two faces of a film of the insulator. The film was melted and quenched alone by the learned potential PET-MAD, with every mass set to 25 u, and four hydrogens on each face, which extra anions balance (two H₂O in an oxide). Restraints kept it within 21 Å, the anions apart, and each hydrogen on an anion near its face. That potential, with D3's dispersion, laid the sheet on the film and set the stack's height. Then r²SCAN+rVV10 relaxed its atoms for up to about eight steps at Γ, and r²SCAN at one other k-point lined up the sheet and the film's middle by the potentials at their atoms. The insulator's edges are medians over 6 cells of the glass alone, which PET-MAD quenched and r²SCAN relaxed. They are from PBE0 with 1/ε∞ of exact exchange, in one snapshot of PET-MAD's zero-point and 300 K vibrations. The sheet is cut from the 2H crystal, as r²SCAN+rVV10 relaxes that. Its edges are the free sheet's in HSE06, each moved as spin–orbit coupling moves r²SCAN's. The code is our DFT code, but for the crystal, the spin–orbit shifts and the glass's ε∞, which are VASP's.", "check_against_measurements": {"summary": "This method failed its check, against 20 barriers for holes by photoemission on MoS₂ and WS₂ of one or more layers. A change of insulator was 1.31 eV off (root mean square), where 0.5 was allowed and predicting no change gives 1.28. The values were 1.0 eV off, and the worst, one each of TiO₂ and ZnO, 2.5 eV. Three changes of channel on silica were 0.95 eV off, against 0.57. Six conduction edges by internal photoemission were from 0.4 eV too low to 1.4 eV too high. These figures are from before hydrogen was tethered to the anions in the melt. The channel's gap, which the barrier for electrons subtracts, is unchecked, as are the density, the permittivity and the bonds.", "properties": {}}, "caveats": ["The barriers rest on the dipoles of the film's faces, which the potential and the assumed amount of hydrogen set, and the standard errors leave that out. The potential feels no long-range field, and nothing keeps a film unpolarised. So a stack's barriers are for the film's middle, between faces whose own can differ by 2 eV. An insulator that is grown on a sheet may meet it quite differently, and its screening of the sheet's gap isn't included.", "A stack has a gap if r²SCAN gives it over 0.3 eV at its one k-point. The others are averaged in, and the mean is unsound if they are the majority.", "By our own rule, a cell is partly crystallised if its cations' strongest Bragg peak is over half a perfect crystal's. Glassy ones have 0.15 to 0.4 of it, and some lie between.", "The hybrid's gaps of these glasses can miss those of real films by about 2 eV either way. Silica's is 9.9 eV against a measured 8.9 (Afanas'ev and Stesmans, 2000).", "The quick quench leaves defects in some films, such as molecules of water, or silicon with under four anions."], "against_photoemission": "This very pair wasn't compared. In the check's SiO₂ on monolayer WS₂, the barrier for holes is 0.97 eV above one group's measured value. In the check's SiO₂ on multilayer WS₂, the insulator's conduction edge over the channel's valence edge is 0.59 eV above one group's measured value, and the barrier for holes is 0.85 eV above one group's measured value. This design may miss by another amount.", "this_stack": {"electron_barrier_ev": 3.235, "hole_barrier_ev": 3.529, "r2scan_gap_at_one_k_point_ev": 2.47}, "mean_of_all_stacks": {"electron_barrier_ev": 2.53, "hole_barrier_ev": 4.235, "percent_with_a_gap": 100.0}, "partly_crystallised": false, "strongest_bragg_peak_of_the_cations": 0.236, "closest_pair_across_without_hydrogen": {"atoms": "S–O", "angstrom": 2.89}, "hydrogens_on_no_anion": 0, "oxygens_with_two_or_more_hydrogens": 1, "silicons_with_under_four_anions": 0, "quench_ps": 13.8, "structure_from_learned_potential": {"lattice_angstrom": [[10.97, 0.0, 0.0], [-5.485, 9.5, 0.0], [0.0, 0.0, 27.462]], "sites_fractional": [["W", 0.149, 0.6493, 0.0584], ["S", 0.8165, 0.3161, 0.0027], ["S", 0.8149, 0.3167, 0.1161], ["W", 0.3147, 0.9822, 0.0588], ["S", 0.981, 0.6488, 0.0015], ["S", 0.9835, 0.6509, 0.1148], ["W", 0.1483, 0.1494, 0.0588], ["S", 0.8146, 0.8155, 0.0018], ["S", 0.8154, 0.8155, 0.1156], ["W", 0.3146, 0.4825, 0.059], ["S", 0.9814, 0.1493, 0.0021], ["S", 0.9815, 0.1486, 0.116], ["W", 0.4819, 0.8161, 0.0587], ["S", 0.1483, 0.482, 0.002], ["S", 0.149, 0.4841, 0.1161], ["W", 0.4805, 0.3148, 0.0587], ["S", 0.1484, 0.9828, 0.0017], ["S", 0.1479, 0.9824, 0.1156], ["W", 0.6485, 0.6494, 0.0589], ["S", 0.3152, 0.3162, 0.0019], ["S", 0.3151, 0.316, 0.1157], ["W", 0.8153, 0.9824, 0.0589], ["S", 0.4823, 0.6492, 0.0021], ["S", 0.4823, 0.6501, 0.1158], ["W", 0.6489, 0.1494, 0.0589], ["S", 0.3159, 0.8164, 0.0016], ["S", 0.3154, 0.8161, 0.1155], ["W", 0.8155, 0.4828, 0.0589], ["S", 0.482, 0.1488, 0.0023], ["S", 0.4819, 0.1493, 0.1156], ["W", 0.9819, 0.816, 0.0585], ["S", 0.6478, 0.4818, 0.0029], ["S", 0.6462, 0.4815, 0.1149], ["W", 0.9828, 0.3164, 0.0594], ["S", 0.6491, 0.983, 0.002], ["S", 0.6486, 0.9828, 0.1156], ["Si", 0.006, 0.2932, 0.7963], ["O", 0.3597, 0.7663, 0.4319], ["Si", 0.7243, 0.4499, 0.8795], ["O", 0.1002, 0.7162, 0.8133], ["Si", 0.534, 0.8597, 0.7946], ["O", 0.2161, 0.8794, 0.2534], ["Si", 0.9841, 0.5566, 0.8206], ["Si", 0.5747, 0.9331, 0.6171], ["O", 0.7052, 0.4393, 0.2861], ["O", 0.9907, 0.947, 0.4747], ["O", 0.7383, 0.1648, 0.684], ["O", 0.4543, 0.3334, 0.5859], ["Si", 0.0638, 0.1108, 0.4916], ["O", 0.6963, 0.1611, 0.4735], ["O", 0.5224, 0.6529, 0.4136], ["O", 0.1267, 0.573, 0.6523], ["O", 0.9866, 0.0446, 0.3556], ["O", 0.1837, 0.0629, 0.8323], ["O", 0.9324, 0.0443, 0.685], ["Si", 0.9503, 0.3237, 0.3156], ["O", 0.2198, 0.1998, 0.4639], ["O", 0.7292, 0.6988, 0.2596], ["O", 0.8747, 0.5439, 0.7749], ["O", 0.4964, 0.1929, 0.3016], ["O", 0.9144, 0.7563, 0.5446], ["O", 0.8397, 0.2216, 0.7794], ["O", 0.8916, 0.5034, 0.8697], ["O", 0.9045, 0.3324, 0.6145], ["O", 0.226, 0.1438, 0.3055], ["Si", 0.0726, 0.1877, 0.7007], ["O", 0.263, 0.5565, 0.3433], ["O", 0.7734, 0.4219, 0.456], ["O", 0.6436, 0.402, 0.8273], ["O", 0.5031, 0.8376, 0.5702], ["O", 0.6809, 0.9318, 0.8262], ["O", 0.0512, 0.4563, 0.8081], ["O", 0.9371, 0.6775, 0.2862], ["Si", 0.3937, 0.6466, 0.4456], ["Si", 0.1109, 0.1812, 0.3292], ["Y", 0.0783, 0.6661, 0.7142], ["O", 0.7518, 0.7007, 0.469], ["O", 0.6654, 0.5314, 0.3934], ["Y", 0.1996, 0.8141, 0.4223], ["O", 0.5219, 0.7115, 0.7729], ["O", 0.3698, 0.0442, 0.7212], ["O", 0.2466, 0.4942, 0.4351], ["O", 0.751, 0.7911, 0.7193], ["Y", 0.2629, 0.927, 0.8027], ["O", 0.9408, 0.1506, 0.4759], ["O", 0.7167, 0.5495, 0.597], ["Si", 0.6549, 0.6887, 0.762], ["Si", 0.8059, 0.8864, 0.6707], ["O", 0.6689, 0.0909, 0.5951], ["O", 0.6712, 0.3075, 0.3724], ["Si", 0.8112, 0.9034, 0.8263], ["O", 0.2049, 0.1595, 0.6974], ["O", 0.6535, 0.3135, 0.9143], ["Si", 0.5789, 0.7914, 0.5291], ["O", 0.6712, 0.7435, 0.5606], ["O", 0.4567, 0.9236, 0.6546], ["Si", 0.6563, 0.7898, 0.2755], ["Si", 0.9909, 0.6, 0.3225], ["O", 0.6262, 0.8532, 0.2265], ["Si", 0.7863, 0.591, 0.2588], ["O", 0.8056, 0.5637, 0.2023], ["Si", 0.8173, 0.9524, 0.3645], ["Si", 0.7931, 0.269, 0.7299], ["O", 0.7808, 0.2438, 0.3036], ["O", 0.744, 0.9247, 0.3107], ["O", 0.7484, 0.7372, 0.8129], ["Si", 0.6566, 0.2832, 0.4857], ["O", 0.0962, 0.137, 0.5485], ["O", 0.4137, 0.0454, 0.8768], ["Si", 0.7723, 0.0676, 0.4627], ["O", 0.0516, 0.2281, 0.8413], ["O", 0.293, 0.7864, 0.7325], ["O", 0.2378, 0.0149, 0.6334], ["O", 0.0296, 0.2422, 0.2937], ["Si", 0.3444, 0.1675, 0.4461], ["O", 0.6524, 0.308, 0.6335], ["Si", 0.3554, 0.1397, 0.3352], ["Si", 0.1809, 0.4308, 0.3827], ["O", 0.9425, 0.4017, 0.7075], ["Si", 0.047, 0.075, 0.8355], ["Si", 0.0283, 0.4085, 0.6547], ["O", 0.627, 0.5316, 0.75], ["O", 0.6753, 0.8922, 0.6473], ["O", 0.1038, 0.878, 0.7187], ["O", 0.6757, 0.329, 0.5422], ["O", 0.2934, 0.5591, 0.2467], ["O", 0.764, 0.0267, 0.4038], ["O", 0.9176, 0.961, 0.8734], ["O", 0.4505, 0.6601, 0.5011], ["Si", 0.2652, 0.8495, 0.305], ["O", 0.5004, 0.255, 0.4711], ["Si", 0.6625, 0.2924, 0.3143], ["O", 0.6811, 0.9212, 0.493], ["Si", 0.7568, 0.4559, 0.4009], ["O", 0.308, 0.9737, 0.3449], ["O", 0.412, 0.8544, 0.827], ["O", 0.2051, 0.3032, 0.3676], ["Si", 0.7888, 0.7135, 0.583], ["Si", 0.2228, 0.0156, 0.6907], ["O", 0.556, 0.9617, 0.7471], ["O", 0.6759, 0.3142, 0.7411], ["O", 0.0096, 0.3635, 0.3722], ["O", 0.0038, 0.7189, 0.4581], ["Si", 0.7001, 0.4478, 0.7727], ["O", 0.1035, 0.3069, 0.6577], ["O", 0.5157, 0.6704, 0.3026], ["Si", 0.3585, 0.6419, 0.2976], ["O", 0.7854, 0.7998, 0.3818], ["O", 0.143, 0.7261, 0.3397], ["O", 0.3766, 0.7995, 0.2958], ["O", 0.8568, 0.8089, 0.6323], ["O", 0.9057, 0.5458, 0.3722], ["Si", 0.6173, 0.382, 0.5877], ["Y", 0.2434, 0.1982, 0.6039], ["O", 0.377, 0.2085, 0.3877], ["O", 0.7106, 0.5786, 0.9022], ["O", 0.0053, 0.4805, 0.2915], ["Si", 0.4246, 0.9275, 0.7111], ["Si", 0.9192, 0.7796, 0.486], ["O", 0.0853, 0.2736, 0.7495], ["Si", 0.677, 0.6719, 0.4163], ["Si", 0.7406, 0.2278, 0.629], ["O", 0.2902, 0.0063, 0.4549], ["O", 0.9376, 0.0033, 0.7881], ["H", 0.8149, 0.4832, 0.1947], ["H", 0.193, 0.5138, 0.2429], ["H", 0.1389, 0.8978, 0.2536], ["H", 0.5812, 0.7877, 0.2002], ["H", 0.3604, 0.0268, 0.9065], ["H", 0.7269, 0.65, 0.8783], ["H", 0.5808, 0.2274, 0.8994], ["H", 0.4387, 0.9705, 0.8721]]}, "structure_after_r2scan": {"lattice_angstrom": [[10.97, 0.0, 0.0], [-5.485, 9.5, 0.0], [0.0, 0.0, 27.462]], "sites_fractional": [["W", 0.1346, 0.6095, 0.0571], ["S", 0.8021, 0.2764, 0.001], ["S", 0.8005, 0.2761, 0.1152], ["W", 0.3003, 0.9422, 0.0576], ["S", 0.9664, 0.609, 0.0003], ["S", 0.9693, 0.6101, 0.114], ["W", 0.1336, 0.1095, 0.0577], ["S", 0.8001, 0.7761, 0.0005], ["S", 0.801, 0.777, 0.1149], ["W", 0.3009, 0.443, 0.0578], ["S", 0.9674, 0.1101, 0.0005], ["S", 0.9672, 0.1091, 0.1151], ["W", 0.4673, 0.7763, 0.0573], ["S", 0.1341, 0.442, 0.0005], ["S", 0.1346, 0.4438, 0.1149], ["W", 0.4657, 0.2748, 0.0577], ["S", 0.1338, 0.9429, 0.0004], ["S", 0.1336, 0.9424, 0.1147], ["W", 0.634, 0.6099, 0.058], ["S", 0.3, 0.276, 0.0004], ["S", 0.2998, 0.2758, 0.115], ["W", 0.801, 0.9431, 0.0575], ["S", 0.4678, 0.6094, 0.0005], ["S", 0.4674, 0.6103, 0.115], ["W", 0.6342, 0.1098, 0.0576], ["S", 0.301, 0.7764, 0.0], ["S", 0.3006, 0.7758, 0.1146], ["W", 0.8003, 0.4424, 0.0578], ["S", 0.4669, 0.1091, 0.0006], ["S", 0.4668, 0.1086, 0.1149], ["W", 0.9669, 0.7761, 0.0575], ["S", 0.6325, 0.4422, 0.0019], ["S", 0.6311, 0.4406, 0.1144], ["W", 0.9677, 0.2762, 0.0581], ["S", 0.6344, 0.9434, 0.0003], ["S", 0.634, 0.943, 0.1144], ["Si", 0.0057, 0.3008, 0.7972], ["O", 0.3635, 0.7769, 0.4321], ["Si", 0.7232, 0.4538, 0.8787], ["O", 0.1036, 0.724, 0.8089], ["Si", 0.5365, 0.8676, 0.7934], ["O", 0.2256, 0.8913, 0.2526], ["Si", 0.9842, 0.567, 0.8195], ["Si", 0.5809, 0.9468, 0.6172], ["O", 0.7105, 0.4511, 0.2868], ["O", 0.9938, 0.9578, 0.4752], ["O", 0.7444, 0.1756, 0.6836], ["O", 0.4628, 0.3495, 0.5857], ["Si", 0.0697, 0.1215, 0.4922], ["O", 0.7029, 0.173, 0.4747], ["O", 0.5269, 0.6642, 0.4148], ["O", 0.1317, 0.586, 0.6534], ["O", 0.9935, 0.055, 0.3578], ["O", 0.1859, 0.0719, 0.8318], ["O", 0.9367, 0.0567, 0.6851], ["Si", 0.9548, 0.3336, 0.3166], ["O", 0.2247, 0.2093, 0.4641], ["O", 0.737, 0.7142, 0.2644], ["O", 0.8746, 0.5521, 0.7737], ["O", 0.5009, 0.2037, 0.3017], ["O", 0.9197, 0.7679, 0.5449], ["O", 0.8402, 0.2292, 0.7795], ["O", 0.8929, 0.5251, 0.8687], ["O", 0.9108, 0.3464, 0.6147], ["O", 0.231, 0.156, 0.3065], ["Si", 0.0762, 0.1999, 0.7015], ["O", 0.2665, 0.569, 0.3453], ["O", 0.7793, 0.4326, 0.4554], ["O", 0.6438, 0.4094, 0.8261], ["O", 0.5074, 0.8485, 0.571], ["O", 0.683, 0.9378, 0.8253], ["O", 0.048, 0.4625, 0.81], ["O", 0.9446, 0.6846, 0.2821], ["Si", 0.3979, 0.6577, 0.4464], ["Si", 0.1159, 0.1921, 0.3307], ["Y", 0.0819, 0.6798, 0.7145], ["O", 0.7553, 0.7109, 0.47], ["O", 0.6688, 0.5416, 0.3941], ["Y", 0.2023, 0.8232, 0.4216], ["O", 0.524, 0.72, 0.7711], ["O", 0.3757, 0.0583, 0.7216], ["O", 0.251, 0.5047, 0.4367], ["O", 0.7559, 0.8015, 0.7191], ["Y", 0.2667, 0.9378, 0.8026], ["O", 0.9471, 0.1627, 0.4776], ["O", 0.7267, 0.5624, 0.5986], ["Si", 0.6571, 0.6969, 0.761], ["Si", 0.8103, 0.8988, 0.671], ["O", 0.678, 0.1033, 0.5945], ["O", 0.6751, 0.318, 0.3725], ["Si", 0.8131, 0.9091, 0.8253], ["O", 0.2092, 0.1727, 0.6989], ["O", 0.6649, 0.3115, 0.91], ["Si", 0.5835, 0.8024, 0.5301], ["O", 0.674, 0.7514, 0.5613], ["O", 0.4637, 0.9425, 0.654], ["Si", 0.6609, 0.8028, 0.2788], ["Si", 0.9952, 0.6098, 0.3208], ["O", 0.6293, 0.8659, 0.2303], ["Si", 0.7876, 0.6023, 0.2587], ["O", 0.7901, 0.5745, 0.2013], ["Si", 0.8239, 0.9641, 0.3666], ["Si", 0.7963, 0.2786, 0.7298], ["O", 0.7858, 0.255, 0.3041], ["O", 0.7487, 0.939, 0.3135], ["O", 0.7504, 0.7433, 0.8118], ["Si", 0.6628, 0.2954, 0.4857], ["O", 0.1033, 0.1472, 0.5492], ["O", 0.4098, 0.0478, 0.8765], ["Si", 0.7787, 0.0795, 0.4643], ["O", 0.0509, 0.234, 0.8417], ["O", 0.2977, 0.7995, 0.7308], ["O", 0.2467, 0.0342, 0.6338], ["O", 0.0334, 0.2509, 0.2953], ["Si", 0.3494, 0.1772, 0.4461], ["O", 0.6576, 0.3183, 0.6333], ["Si", 0.3603, 0.151, 0.3355], ["Si", 0.1845, 0.442, 0.3841], ["O", 0.9458, 0.4121, 0.708], ["Si", 0.0481, 0.0821, 0.8354], ["Si", 0.0332, 0.4214, 0.6555], ["O", 0.6277, 0.5395, 0.7484], ["O", 0.6781, 0.9034, 0.6482], ["O", 0.11, 0.8924, 0.7184], ["O", 0.6832, 0.3445, 0.5419], ["O", 0.303, 0.57, 0.2489], ["O", 0.7705, 0.0379, 0.4059], ["O", 0.9188, 0.9658, 0.8725], ["O", 0.4545, 0.672, 0.502], ["Si", 0.2704, 0.8611, 0.3048], ["O", 0.5055, 0.2642, 0.4713], ["Si", 0.6671, 0.3033, 0.3143], ["O", 0.6872, 0.9329, 0.4947], ["Si", 0.7615, 0.467, 0.4004], ["O", 0.3121, 0.9848, 0.3449], ["O", 0.4137, 0.8617, 0.8255], ["O", 0.2094, 0.3149, 0.369], ["Si", 0.7947, 0.7256, 0.5835], ["Si", 0.2292, 0.0311, 0.6911], ["O", 0.5606, 0.9725, 0.7465], ["O", 0.6772, 0.3217, 0.7403], ["O", 0.0129, 0.3743, 0.3734], ["O", 0.0064, 0.7294, 0.4575], ["Si", 0.7004, 0.4557, 0.7716], ["O", 0.1077, 0.3198, 0.6587], ["O", 0.5214, 0.6826, 0.3062], ["Si", 0.3644, 0.6537, 0.2998], ["O", 0.7914, 0.8107, 0.3832], ["O", 0.1454, 0.7379, 0.3387], ["O", 0.3822, 0.811, 0.2975], ["O", 0.8621, 0.8233, 0.6321], ["O", 0.9082, 0.5578, 0.3704], ["Si", 0.6251, 0.3954, 0.5879], ["Y", 0.2517, 0.2166, 0.6043], ["O", 0.3825, 0.2199, 0.388], ["O", 0.694, 0.5676, 0.9057], ["O", 0.0126, 0.4896, 0.2918], ["Si", 0.43, 0.9416, 0.7106], ["Si", 0.9233, 0.7905, 0.4862], ["O", 0.0868, 0.2843, 0.7504], ["Si", 0.6813, 0.6823, 0.4172], ["Si", 0.7473, 0.2396, 0.6288], ["O", 0.2935, 0.0153, 0.4541], ["O", 0.9401, 0.011, 0.7875], ["H", 0.8053, 0.499, 0.1916], ["H", 0.2036, 0.5278, 0.243], ["H", 0.1424, 0.8991, 0.2498], ["H", 0.5823, 0.8032, 0.2036], ["H", 0.3643, 0.0402, 0.9074], ["H", 0.7265, 0.6548, 0.8884], ["H", 0.5855, 0.2278, 0.8965], ["H", 0.4382, 0.9752, 0.8745]]}, "definitions": "The barrier for holes is the channel's valence edge less the insulator's, and that for electrons is the insulator's conduction edge less the channel's. By our own rule, the glass's valence edge passes over one filled level for every 20 anions, which in oxides usually puts it 0.2 to 0.7 eV under the highest, and with nitrogen can put it further. Its conduction edge passes over up to as many empty levels that are spread over fewer than ten atoms.", "run_times": ["r²SCAN and HSE06 on the channel in our DFT code, 2 runs (3 to 12 atoms): 22 to 28 s each on 16 vCPUs (AMD EPYC, Intel Xeon).", "melt, quench and vibrations of the glass with PET-MAD, 6 runs (115 atoms): 2,351 to 2,452 s each on 4 vCPUs (AMD EPYC).", "r²SCAN relaxation of the glass in our DFT code, 6 runs (115 atoms): 103 to 440 s each on 16 vCPUs (AMD EPYC).", "levels of the glass in our DFT code, once with HSE06 and twice with dielectric-dependent PBE0, 6 runs (115 atoms): 226 to 365 s each on 16 vCPUs (AMD EPYC).", "melt and quench of the film with PET-MAD, 16 runs (136 atoms): 874 to 1,687 s each on 4 vCPUs (AMD EPYC, Intel Xeon).", "relaxation of the sheet on the film with PET-MAD and D3, 16 runs (172 atoms): 528 to 1,140 s each on 4 vCPUs (AMD EPYC).", "r²SCAN+rVV10 relaxation of the stack in our DFT code, 16 runs (172 atoms): 67 to 149 s each on 16 vCPUs (AMD EPYC, Intel Xeon)."]}